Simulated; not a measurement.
{"formula": "P3N5", "space_group": "C2/c", "property": "Seebeck coefficient against doping and temperature", "of": {"carriers": "electrons"}, "method": {"name": "Boltzmann equation at a constant relaxation time, on HSE06's bands with spin–orbit coupling, as our own script fitted them to its levels and r²SCAN's", "program": "The DFT code and BoltzTraP2 26.3.1", "known_error": "In our only tests with gaps over 1 eV in r²SCAN, on three oxides and TiCoSb, whose gaps reach 2.2 eV, it fell short of all 14 measured coefficients, typically by a third. Our checks add no k-points between the lines that a note describes, so a value can occasionally be off by several times what they show, above all where many bands cross near an edge, as in a supercell."}, "notes": ["Each mass is that of one parabolic band with as many electrons and the same conductivity or Seebeck coefficient.", "While one sign of carrier conducts, the coefficient depends on how the relaxation time changes with energy, and not on its length. The second set of values has scattering in proportion to the density of states, which in doped crystals missed measurements by more, nearly always falling short, and sometimes had the wrong sign.", "The highest power factor is sought among the dopings of 10¹⁷ to 10²¹ per cm³ that give the coefficient the carriers' own sign, and leave the Fermi level within 0.5 eV of the gap.", "Doping only moves the Fermi level in the static crystal's bands, which is crude at 10²¹ per cm³. Phonon drag and polarons are left out, and whether the crystal can be so doped or so heated isn't calculated.", "The remaining notes are on the crystal's structure and ground state.", "A measured crystal that otherwise matches it is reported with a distortion to a lower symmetry, which the calculated one lacks.", "The gap in r²SCAN is typically 20 to 30% too narrow, by our tests."], "caution": "Some of these results are doubtful; see the notes after them.", "structure": {"cell": {"a": 8.132, "b": 5.863, "c": 9.182, "beta": 115.73}, "sites": [["P", "4e", 0, 0.4825, 0.25], ["P", "8f", 0.134, 0.204, 0.0551], ["N", "4a", 0, 0, 0], ["N", "8f", 0.1315, 0.3612, 0.1914], ["N", "8f", 0.1448, 0.3554, 0.9001]], "relaxed_in": "r²SCAN", "starting_structure": "a calculated one from the Materials Project"}, "values": {"net_doping_per_cm3": [1e+18, 1e+19, 1e+20, 1e+21], "seebeck_coefficient_microvolt_per_K": {"300 K": [-610, -412, -221, null], "600 K": [-686, -488, -291, null], "900 K": [-723, -525, -327, null]}, "seebeck_coefficient_with_scattering_by_density_of_states_microvolt_per_K": {"300 K": [-562, -365, -183, null], "600 K": [-662, -464, -270, null], "900 K": [-705, -507, -310, null]}, "seebeck_coefficient_by_axis_microvolt_per_K": {"best conducting": {"300 K": [-613, -416, -224, null], "600 K": [-688, -490, -293, null], "900 K": [null, null, null, null]}, "second": {"300 K": [-611, -414, -222, null], "600 K": [null, null, null, null], "900 K": [null, null, null, null]}, "third": {"300 K": [-549, null, null, null], "600 K": [null, null, null, null], "900 K": [null, null, null, null]}}, "conductivity_over_relaxation_time_1e18_per_ohm_m_s": {"300 K": [0.03, 0.3, 3.0, null], "600 K": [null, null, null, null], "900 K": [null, null, null, null]}, "conductivity_over_relaxation_time_by_axis_1e18_per_ohm_m_s": {"best conducting": {"300 K": [0.056, 0.56, 5.6, 55], "600 K": [0.055, 0.55, 5.5, null], "900 K": [null, null, null, null]}, "second": {"300 K": [0.03, 0.3, 3.0, null], "600 K": [null, null, null, null], "900 K": [null, null, null, null]}, "third": {"300 K": [0.0039, 0.038, null, null], "600 K": [null, null, null, null], "900 K": [null, null, null, null]}}, "fermi_level_above_the_conduction_band_bottom_eV": {"300 K": [-0.12, -0.06, 0.01, 0.15], "600 K": [-0.29, -0.17, -0.04, 0.14], "900 K": [-0.48, -0.3, -0.11, 0.12]}, "conductivity_mass_in_electron_masses": {"300 K": [0.94, 0.94, 0.95, null], "600 K": [null, null, null, null], "900 K": [null, null, null, null]}, "seebeck_mass_in_electron_masses": {"300 K": [2.5, 2.5, 2.5, null], "600 K": [2.2, 2.2, 2.2, null], "900 K": [2.0, 2.0, null, null]}, "highest_power_factor_over_relaxation_time_1e10_W_per_m_K2_s": {"300 K": null, "600 K": null, "900 K": null}, "doping_at_that_power_factor_per_cm3": {"300 K": null, "600 K": null, "900 K": null}, "seebeck_coefficient_at_that_power_factor_microvolt_per_K": {"300 K": null, "600 K": null, "900 K": null}, "gap_of_these_bands_eV": 5.06}, "ground_state": {"method": "r²SCAN", "program": "dft", "energy_above_hull_meV_per_atom": 0, "magnetic_order": "none"}, "notes_on_the_results": {"notes": ["The bands are r²SCAN's, corrected by a fit to HSE06's own levels at 46 k-points. Near the edges the fit misses a point that is left out of it by about 1 meV, on average.", "The bands have a gap of 5.06 eV, against a gap of 4.15 eV in r²SCAN with spin–orbit coupling.", "Within 0.3 eV of their bottom, the conduction bands have minima at the zone-boundary point k = (0.5, 0.5, 0) (2 valleys). Here k is in the reciprocal axes of the conventional cell. Valleys with a barrier of under 15 meV between them count as one. Where two bands cross, the interpolation can make the crossing look like a valley.", "The sums count the calculated bands' states within 1.2 eV of the band edges, with BoltzTraP2's limit on the Fermi function's argument (fd._FD_XMAX) set to 60. For the second set, our script finds the mean squared velocity at each energy in bins of 0.005 meV, on up to eight randomly shifted k-meshes.", "BoltzTraP2 interpolated the bands from 3,832 k-points that symmetry leaves distinct, and misses further points near the edges by about 1 meV. The crystal's lattice planes lie up to 8.3 Å apart, so each k-point near a band edge was put on a line of 16 across the zone, at right angles to those planes. As a check, the sums were repeated with lines of half as many, and with a Fourier series that is smoother from one line to the next, each time with other random shifts. That changes the given tables of Seebeck coefficients and conductivities by 5% or less, with a coefficient's size taken as at least 86 μV/K and at most 500. Any that it changes by over 5%, or doesn't give, is null, as is an axis's coefficient wherever its conductivity is. So is any mass or power factor that rests on one, or itself changes by over 10%, or whose best doping isn't settled. The values along an axis are null wherever it conducts under 2% as well as the best, since the fit's errors of a few meV can exceed the bands' own dispersion along it.", "The values without an axis are for grains of all orientations side by side. In so low a symmetry the axes are the conductivity's principal ones, which are found anew at each doping and temperature. It can conduct under 5% as well along the third as it does at best, so the coefficient there is of little use."]}, "run_times": {"this_property": ["r²SCAN+SOC single point with band energies, 7 runs (16 atoms, 50 k-points): from 9 s (bands at 12 k-points) to 33 s (bands at 135 k-points) on 16 vCPUs (AMD EPYC), summing to 2.5 min.", "Gaussian-process model of a hybrid's correction to the bands, 3 runs: 1 to 2 s each on 4 vCPUs (AMD EPYC), summing to 5 s.", "HSE06+SOC single point with band energies, 2 runs (16 atoms, 30 k-points, light settings): 63 s (bands at 15 k-points) and 81 s (bands at 19 k-points) on 16 vCPUs (AMD EPYC).", "r²SCAN+SOC single point with band energies, 20 runs (16 atoms, 50 k-points): from 24 s to 61 s (both of those: bands at 166 k-points) on 16 vCPUs (Intel Xeon), summing to 13 min.", "BoltzTraP2, band interpolation and Boltzmann transport, 3 runs (16 atoms, 7 bands): from 25 s (1,920 irreducible k-points) to 85 s (3,832 irreducible k-points) on 4 vCPUs (Intel Xeon), summing to 3.0 min.", "BoltzTraP2, band interpolation and search for valleys (16 atoms, 7 bands, 516 irreducible k-points): 4 s on 4 vCPUs (Intel Xeon).", "Together these used 4.9 vCPU-hours."]}}